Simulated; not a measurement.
{"formula": "PbCrSbO6", "space_group": "P-31c", "property": "electric field gradients and quadrupole couplings", "method": {"name": "r²SCAN+U (U = 1 eV on Cr)", "program": "dft", "known_error": "In our tests on 74 crystals, none a known magnet or with a U, 83 quadrupole couplings lay typically 10% from the measured ones, but small ones can be far off, and in four salts with nearly degenerate d orbitals Fe's Mössbauer splittings were mostly 1.6 to 3 times too large."}, "notes": ["The gradients are for atoms at rest. Vzz is the tensor's principal value of largest size. A coupling is the size of eQVzz/h, for the isotope's tabulated quadrupole moment Q (Stone, IAEA, INDC(NDS)-0833, 2021).", "Spin–orbit coupling is left out, which can move the gradients at and beside Pb and Sb. In our tests it moved some heavy elements' by next to nothing, and Bi's in Bi₂Se₃ by over half.", "We haven't compared a gradient at Pb with measurement, so the known error doesn't cover it.", "The gradients are those of the magnetic state, whose order, uneven filling of the orbitals or slight distortion can give a site a gradient or an asymmetry that the structure's symmetry forbids. Where it makes a site's atoms differ, the largest is given. An NQR line leaves out the hyperfine field of that order, which would split it.", "The remaining notes are on the crystal's structure and ground state.", "In our tests on oxides, the gap in r²SCAN with a U missed measured ones by 0.5 eV on average, and was about as often too wide as too narrow.", "r²SCAN+U can choose the wrong magnetic order, or give one to a crystal that really has none."], "caution": "The crystal's structure or ground state is in some doubt; see the notes after the results.", "structure": {"cell": {"a": 5.164, "c": 9.184}, "sites": [["Pb", "2b", 0, 0, 0], ["Cr", "2c", "1/3", "2/3", 0.25], ["Sb", "2d", "2/3", "1/3", 0.25], ["O", "12i", 0.0011, 0.3558, 0.1339]], "relaxed_in": "r²SCAN+U (U = 1 eV on Cr)", "starting_structure": "a calculated one from the Alexandria database"}, "values": {"sites": {"Pb": {"Vzz_1e21_V_per_m2": -2.33, "asymmetry": 0.01}, "Cr": {"Vzz_1e21_V_per_m2": 0.25, "asymmetry": 0.24, "isotope": "53Cr", "quadrupole_coupling_size_MHz": 0.901, "highest_NQR_line_MHz": 0.455}, "Sb": {"Vzz_1e21_V_per_m2": 4.37, "asymmetry": 0.01, "Vzz_axis": "along c", "isotope": "121Sb", "quadrupole_coupling_size_MHz": 57.4, "highest_NQR_line_MHz": 17.2}, "O": {"Vzz_1e21_V_per_m2": -11.0, "asymmetry": 0.73, "isotope": "17O", "quadrupole_coupling_size_MHz": 6.83, "highest_NQR_line_MHz": 1.89}}}, "ground_state": {"method": "r²SCAN+U", "program": "dft", "energy_above_hull_meV_per_atom": 79, "magnetic_order": "antiferromagnetic"}, "notes_on_the_results": {"notes": ["By Löwdin's projections, Sb's p orbital along the axis of Vzz holds 0.58 electrons, and the two across it 0.59 each on average. These counts move charge from anions to cations, so they compare only between sites with like neighbours, and to about 0.03 electron. In our tests an imbalance of under 0.2 electron followed the gradient poorly.", "The remaining notes are on the crystal's structure and ground state.", "The electrons with a U may settle in several states, and this is the lowest that a search found in this cell.", "The ground state's band edges weren't searched for again with spin–orbit coupling, so its gap with that may be too wide."]}, "run_times": {"this_property": ["r²SCAN+U single point with electric field gradients (36 atoms, 300 k-points, spin-polarised): 2.8 min on 16 vCPUs (Intel Xeon).", "r²SCAN+U single point (36 atoms, 300 k-points, spin-polarised): 2.1 min on 16 vCPUs (Intel Xeon).", "Together these used 79 vCPU-minutes."]}}